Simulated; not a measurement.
{"formula": "Ag2SBr2", "space_group": "C2/m", "property": "band gap", "method": {"name": "HSE06, without phonons or spin–orbit coupling", "program": "dft", "known_error": "In our tests HSE06 closed several narrow gaps, of up to 0.3 eV, and an optical one of 0.75 eV. A zero can also be false where the real crystal has a lower symmetry."}, "notes": ["The calculation keeps the crystal's symmetry, so it could miss a gap that needs orbitals or charges to order, or atoms to pair.", "The remaining notes are on the crystal's structure and ground state.", "r²SCAN+rVV10 puts Cu's and Ag's filled d levels too high, so such a compound's gap is typically 1 to 2 eV too narrow, and can close."], "values": {"band_gap_eV": 0.0}, "structure": {"cell": {"a": 6.742, "b": 19.571, "c": 4.232, "beta": 121.66}, "sites": [["Ag", "4g", 0, 0.1057, 0], ["Ag", "4g", 0, 0.3067, 0], ["S", "4i", 0.1117, 0, 0.766], ["Br", "4h", 0, 0.2, 0.5], ["Br", "4h", 0, 0.3966, 0.5]], "relaxed_in": "r²SCAN+rVV10", "starting_structure": "a calculated one from the Alexandria database"}, "ground_state": {"method": "r²SCAN+rVV10", "program": "dft", "energy_above_hull_meV_per_atom": 63, "band_gap_eV": 0.0, "magnetic_order": "none"}, "notes_on_the_results": {"notes": ["The valence and conduction bands overlap, by at least 0.48 eV.", "The remaining notes are on the crystal's structure and ground state.", "The crystal's relaxation began in space group P-1 with 10 atoms in the primitive cell, and ended within 0.03 Å of the higher symmetry of space group C2/m."]}, "run_times": {"this_property": ["HSE06 single point with band energies (10 atoms, 84 k-points, bands at 10 k-points): 18 s on 16 vCPUs (AMD EPYC).", "HSE06 single point (10 atoms, 84 k-points): 12 s on 16 vCPUs (AMD EPYC).", "Together these used 8.0 vCPU-minutes."]}}